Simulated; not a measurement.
{"formula": "Sr2PdSn2O8", "space_group": "C2/m", "property": "electric field gradients and quadrupole couplings", "method": {"name": "r²SCAN", "program": "dft", "known_error": "In our tests on 74 crystals, 83 quadrupole couplings of various elements lay typically 10% from the measured ones, and within 25% four times in five, though small ones can be far off."}, "notes": ["The gradients are for atoms at rest. Vzz is the tensor's principal value of largest size. A coupling is the size of eQVzz/h, for the isotope's tabulated quadrupole moment Q (Stone, IAEA, INDC(NDS)-0833, 2021). A site's number counts its element's sites in the structure's order.", "Spin–orbit coupling is left out, which can move the gradients at and beside Sn. In our tests it moved some heavy elements' by next to nothing, and Bi's in Bi₂Se₃ by over half.", "The remaining notes are on the crystal's structure and ground state.", "The gap of an oxide of Zn, Cd, In or tetravalent Sn in r²SCAN is often half the real one."], "caution": "Some of these results are doubtful; see the notes after them.", "values": {"sites": {"Sr": {"Vzz_1e21_V_per_m2": -6.65, "asymmetry": 0.1, "isotope": "87Sr", "quadrupole_coupling_size_MHz": 49.0, "highest_NQR_line_MHz": 8.17}, "Pd": {"Vzz_1e21_V_per_m2": null}, "Sn": {"Vzz_1e21_V_per_m2": 9.83, "asymmetry": 0.5}, "O1": {"Vzz_1e21_V_per_m2": -7.54, "asymmetry": 0.99, "isotope": "17O", "quadrupole_coupling_size_MHz": 4.67, "highest_NQR_line_MHz": 1.24}, "O2": {"Vzz_1e21_V_per_m2": 7.03, "asymmetry": 0.84, "Vzz_axis": "along b", "isotope": "17O", "quadrupole_coupling_size_MHz": 4.35, "highest_NQR_line_MHz": 1.18}, "O3": {"Vzz_1e21_V_per_m2": -9.94, "asymmetry": 0.98, "isotope": "17O", "quadrupole_coupling_size_MHz": 6.15, "highest_NQR_line_MHz": 1.63}}}, "structure": {"cell": {"a": 11.816, "b": 6.421, "c": 5.283, "beta": 109.82}, "sites": [["Sr", "4i", 0.2807, 0, 0.8412], ["Pd", "2a", 0, 0, 0], ["Sn", "4h", 0, 0.2597, 0.5], ["O", "4i", 0.0944, 0, 0.3967], ["O", "4i", 0.3891, 0, 0.5224], ["O", "8j", 0.1002, 0.2134, 0.8951]], "relaxed_in": "r²SCAN", "starting_structure": "a guess, made by putting other elements into another crystal's structure, and relaxing or resizing it with learned potentials"}, "ground_state": {"method": "r²SCAN", "program": "dft", "energy_above_hull_meV_per_atom": 0, "magnetic_order": "none"}, "notes_on_the_results": {"notes": ["In 10²¹ V/m², Vzz comes out as +4.14 (asymmetry 0.16) at Pd. That isn't given as a value, since it's what is left of large parts that cancel, on which our codes have disagreed.", "By Löwdin's projections, O1's p orbital along the axis of Vzz holds 1.78 electrons, and the two across it 1.60 each on average; O2's p orbital along the axis of Vzz holds 1.57 electrons, and the two across it 1.75 each on average; O3's p orbital along the axis of Vzz holds 1.82 electrons, and the two across it 1.58 each on average. These counts move charge from anions to cations, so they compare only between sites with like neighbours, and to about 0.03 electron. In our tests such counts followed large changes of a gradient, but not always those of about 10%.", "Where the asymmetry is near 1, Vzz's sign and axis say little."]}, "run_times": {"this_property": ["r²SCAN single point with electric field gradients (13 atoms, 216 k-points): 14 s on 4 vCPUs (AMD EPYC).", "r²SCAN single point (13 atoms, 216 k-points): 29 s on 4 vCPUs (AMD EPYC).", "Together these used 2.9 vCPU-minutes."]}}